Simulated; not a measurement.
{"formula": "ZnO", "space_group": "P6_3mc", "property": "doping limits", "method": {"name": "r²SCAN supercells of the charged native defects, at one k-point, corrected for their size, and set against HSE06's band edges, with the energies of some that come near setting a limit from a larger supercell of 140 atoms", "program": "VASP 6.6.1, with our DFT code for the band edges and the permittivity, and pydefect 0.10.1 for the correction", "known_error": "Where two crystals' limits differed by 0.75 eV or more, the one with the lower value had reached the higher measured carrier density in 26 of 26 p-type pairs, mostly against three oxides, and 36 of 47 n-type ones, and in wide gaps the limits can be too hopeful by 0.7 eV or more."}, "notes": ["The limits are from vacancies of Zn and O; interstitial Zn and O; the antisites O on Zn and Zn on O. Net charges are in brackets, with any spin. With its electrons paired, each is taken at its usual charges, or, if it has none, at growing charges of both signs, up to one that is too great for it, and beyond 4 only as far as its ions' full charges lead. Unpaired electrons are tried where one of those states has a level for them. A listed state needn't be the defect's stable one anywhere in the gap, and at a high charge may include carriers that the host traps beside it. The supercell has 72 atoms, and its images lie 9.7 Å apart. There, at one mean-value k-point, away from Γ, VASP relaxed 25 defect structures with PBEsol, and then, with r²SCAN, each defect's best at each charge that it held. A relaxation stops, often at its first step in the second functional, once it is predicted to gain under 4 meV more in the first or 8 meV in the second, and that gain is counted. One that runs out of steps may have up to 50 meV left. The size correction (after Kumagai and Oba) uses a static permittivity of 8.8 to 9.7 by axis.", "A limit is the Fermi level at which the first of these native defects costs nothing, and says nothing of whether a dopant dissolves or is shallow.", "The remaining notes are on the crystal's structure and ground state.", "The gap of an oxide of Zn, Cd, In or tetravalent Sn in r²SCAN is often half the real one."], "caution": "Some of these results are doubtful; see the notes after them.", "structure": {"cell": {"a": 3.235, "c": 5.212}, "sites": [["Zn", "2b", "1/3", "2/3", 0], ["O", "2b", "1/3", "2/3", 0.3795]], "relaxed_in": "r²SCAN", "starting_structure": "a measured one from the Crystallography Open Database"}, "values": {"host_band_gap_eV": 2.53, "p_type_limit_above_valence_band_eV": 0.03, "n_type_limit_below_conduction_band_eV": -1.87, "growth_for_these_limits": "the best for each doping"}, "ground_state": {"method": "r²SCAN", "program": "our DFT code", "energy_above_hull_meV_per_atom": 0, "magnetic_order": "none"}, "notes_on_the_results": {"notes": ["Aligned by the mean electrostatic potential, HSE06's valence-band top lies 0.92 eV below r²SCAN's, and its conduction-band bottom 0.38 eV above r²SCAN's, whose gap is 1.23 eV with the supercell's settings. The chemical potentials are bounded by the crystal's competing phases, calculated in our DFT code with r²SCAN at 0 K, and by O₂ at 1000 K and 1 bar, with free energies from CODATA and the NIST-JANAF tables. Any lower form of its own formula is ignored.", "With r²SCAN, VASP also relaxed the defects that come within 0.2 eV of setting a limit in a larger supercell, of 140 atoms whose images lie 12.4 Å apart, and corrected them likewise. That changed their energies by −0.09 eV for the O vacancy (2+) and −0.10 eV for the Zn vacancy (2−). The results include those changes, while the structures and the other defects' energies are the first cell's. The first cell alone gave a p-type limit of −0.02 eV and an n-type limit of −1.92 eV. In our tests, doubling the cell once more moved such defects' pinning levels by 0.03 eV on average, either way, and by 0.16 at most.", "p-type limit: 0.03 eV, counted from the valence-band top into the gap. With the Fermi level there, the O vacancy (2+) costs nothing. This is in the growth that favours p-type doping most, with chemical potentials, counted from the elements at 0 K, of −2.17 eV for Zn and −1.10 eV for O, in equilibrium with O₂ gas at 1000 K and 1 bar.", "In that growth, with the Fermi level at the valence-band top, the formation energies, in the order in which the donors would pin it, are −0.05 eV for the O vacancy (2+), 0.59 eV for interstitial Zn (2+), 2.07 eV for Zn on O (4+), 2.59 eV for Zn on O (3+, spin 1/2), 2.79 eV for Zn on O (2+) and 5.73 eV for O on Zn (+, spin 1/2). Around the O vacancy (2+), its 4 nearest Zn (at first 1.97 Å away) move about 0.4 Å outwards.", "n-type limit: −1.87 eV, counted from the conduction-band bottom into the gap, and so inside the band. Only with the Fermi level there would the Zn vacancy (2−) cost nothing. This is in the growth that favours n-type doping most, with chemical potentials, counted from the elements at 0 K, of 0.00 eV for Zn and −3.27 eV for O, in equilibrium with elemental Zn.", "In that growth, with the Fermi level at the conduction-band bottom, the formation energies, in the order in which the acceptors would pin it, are 3.73 eV for the Zn vacancy (2−), 5.33 eV for interstitial O (2−), 8.59 eV for O on Zn (2−), 5.38 eV for interstitial O (−, spin 1/2), 5.56 eV for the Zn vacancy (−, spin 1/2) and 8.89 eV for O on Zn (−, spin 1/2). Around the Zn vacancy (2−), its 4 nearest O (at first 1.97 Å away) move about 0.15 Å outwards.", "HSE06 often falls short in a gap this wide. DD-RSH-CAM, a hybrid whose exact exchange follows the crystal's screening in r²SCAN, puts the band edges 3.9 eV apart, by our DFT code and without spin–orbit coupling. In oxides that is often 0.5 eV or more too wide. With its edges in place of HSE06's, the same defects would give a p-type limit of 1.22 eV and an n-type limit of −1.66 eV. In our tests on four oxides and nitrides, published n-type limits lay within about 0.2 eV of DD-RSH-CAM's, and three p-type ones between the two hybrids'.", "O on Zn (2+) is left out, since it doesn't hold that charge here, and takes electrons from the valence band or from distant atoms. O on Zn (4−), O on Zn (3−), Zn on O (2−) and Zn on O (−) are left out, since each doesn't hold that charge here, and gives electrons to the conduction band or to distant atoms. Whether a defect holds a charge was tested only in PBEsol or r²SCAN, so a state that is left out might be held with the Fermi level between r²SCAN's band edge and HSE06's. Both limits lie beyond r²SCAN's own band edges, so such a state could pin the Fermi level sooner. A hole or an electron in a wide orbital that is made of a band's own states is taken to move with that band's edge from r²SCAN to HSE06. The formation energies above include that change, which is 0.92 eV for O on Zn (+, spin 1/2) and 0.92 eV for the Zn vacancy (−, spin 1/2). Far inside a band, a charge state that wasn't calculated can form first. So may one that the defect doesn't hold at the band's edge. Such a limit can therefore be too hopeful, by up to about 1 eV."]}, "run_times": {"this_property": ["Our DFT code, r²SCAN single point (4 atoms, 245 k-points): 4 s on 4 vCPUs (Intel Xeon Platinum 8488C).", "Our DFT code, HSE06 single point with band energies (4 atoms, 405 k-points, bands at 1 k-point): 16 s on 16 vCPUs (AMD EPYC).", "Our DFT code, r²SCAN single point with band energies (4 atoms, 486 k-points, bands at 4 k-points): 6 s on 4 vCPUs (Intel Xeon Platinum 8488C).", "Our DFT code, r²SCAN DFPT Γ-point phonons, permittivity and Born charges with their ground state (4 atoms, 600 k-points, 600-point k-mesh for the density and further k-points of its own for the field's response): 44 s on 4 vCPUs (Intel Xeon).", "pydefect, finite-size charge corrections, 39 runs: 2 to 3 s each on 4 vCPUs (Intel Xeon), summing to 80 s.", "Our DFT code, r²SCAN DFPT permittivity and Born charges with their ground state (4 atoms, 600 k-points, 600-point k-mesh for the density and further k-points of its own for the field's response): 21 s on 4 vCPUs (Intel Xeon).", "Our DFT code, RPA@r²SCAN dielectric matrix at one q-point with its ground state (4 atoms, 18 k-points, 424 empty bands, 150 eV screening cutoff): 4 s on 4 vCPUs (Intel Xeon).", "Our DFT code, DD-RSH-CAM single point (4 atoms, 405 k-points): 11 s on 16 vCPUs (Intel Xeon).", "Our DFT code, DD-RSH-CAM's screened stand-in single point with band energies (4 atoms, 405 k-points, bands at 1 k-point): 10 s on 16 vCPUs (Intel Xeon).", "Its runs, timed or not, include those on the perfect crystal, and any on an element, but not those behind its hull of competing phases."]}}